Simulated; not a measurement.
{"formula": "AlNbBr8", "space_group": "Cmcm", "property": "electric field gradients and quadrupole couplings", "method": {"name": "r²SCAN+rVV10", "program": "dft", "known_error": "In our tests on 74 crystals, 83 quadrupole couplings of various elements lay typically 10% from the measured ones, and within 25% four times in five, though small ones can be far off."}, "notes": ["The gradients are for atoms at rest. Vzz is the tensor's principal value of largest size. A coupling is the size of eQVzz/h, for the isotope's tabulated quadrupole moment Q (Stone, IAEA, INDC(NDS)-0833, 2021). A site's number counts its element's sites in the structure's order."], "caution": "Some of these results are doubtful; see the notes after them.", "values": {"sites": {"Al": {"Vzz_1e21_V_per_m2": 1.84, "asymmetry": 0.91, "isotope": "27Al", "quadrupole_coupling_size_MHz": 6.51, "highest_NQR_line_MHz": 1.75}, "Nb": {"Vzz_1e21_V_per_m2": -8.6, "asymmetry": 0.49, "isotope": "93Nb", "quadrupole_coupling_size_MHz": 66.6, "highest_NQR_line_MHz": 10.9}, "Br1": {"Vzz_1e21_V_per_m2": 29.1, "asymmetry": 0.09, "Vzz_axis": "towards a neighbouring Al", "isotope": "79Br", "quadrupole_coupling_size_MHz": 217, "highest_NQR_line_MHz": 109}, "Br2": {"Vzz_1e21_V_per_m2": 19.7, "asymmetry": 0.11, "Vzz_axis": "along c", "isotope": "79Br", "quadrupole_coupling_size_MHz": 147, "highest_NQR_line_MHz": 73.6}, "Br3": {"Vzz_1e21_V_per_m2": -29.6, "asymmetry": 0.25, "Vzz_axis": "along c", "isotope": "79Br", "quadrupole_coupling_size_MHz": 221, "highest_NQR_line_MHz": 112}, "Br4": {"Vzz_1e21_V_per_m2": 14.4, "asymmetry": 0.63, "Vzz_axis": "towards a neighbouring Nb", "isotope": "79Br", "quadrupole_coupling_size_MHz": 107, "highest_NQR_line_MHz": 57.1}}}, "structure": {"cell": {"a": 8.193, "b": 17.986, "c": 8.574}, "sites": [["Al", "4c", 0, 0.1859, 0.25], ["Nb", "4c", 0, 0.3922, 0.25], ["Br", "8f", 0, 0.1166, 0.0294], ["Br", "8f", 0, 0.3695, 0.5336], ["Br", "8g", 0.2203, 0.2709, 0.25], ["Br", "8g", 0.226, 0.4765, 0.25]], "relaxed_in": "r²SCAN+rVV10", "starting_structure": "a calculated one from the Materials Project"}, "ground_state": {"method": "r²SCAN+rVV10", "program": "dft", "energy_above_hull_meV_per_atom": 2, "magnetic_order": "none"}, "notes_on_the_results": {"notes": ["By Löwdin's projections, Br1's p orbital along the axis of Vzz holds 1.63 electrons, and the two across it 1.90 each on average; Br2's p orbital along the axis of Vzz holds 1.63 electrons, and the two across it 1.80 each on average; Br3's p orbital along the axis of Vzz holds 1.92 electrons, and the two across it 1.69 each on average. These counts move charge from anions to cations, so they compare only between sites with like neighbours, and to about 0.03 electron. In our tests such counts followed large changes of a gradient, but not always those of about 10%.", "Where the asymmetry is near 1, Vzz's sign and axis say little.", "The remaining notes are on the crystal's structure and ground state.", "In our tests on crystals of molecules, so narrow a gap in r²SCAN+rVV10 was typically 25 to 40% narrower than HSE06's."]}, "run_times": {"this_property": ["r²SCAN+rVV10 single point with electric field gradients (20 atoms, 90 k-points): 15 s on 16 vCPUs (AMD EPYC).", "r²SCAN+rVV10 single point (20 atoms, 90 k-points): 19 s on 16 vCPUs (AMD EPYC).", "Together these used 9.1 vCPU-minutes."]}}